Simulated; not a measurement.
{"formula": "MnFeV4O12", "space_group": "C2", "property": "piezoelectric response", "method": {"name": "r²SCAN+U (U = 1.7 eV on Mn, 2.5 eV on Fe and 1 eV on V), from the Berry phases and stresses of strained cells, the Born charges and the vibrations at Γ, at 0 K, with those charges from Berry phases, and with the electronic permittivity in HSE06, in its magnetic order", "program": "dft", "known_error": "In our tests of r²SCAN on three crystals like wurtzite, d₃₃ was 2 to 20% from the measured one, and a soft crystal's coefficients, or those whose electrons' and atoms' parts largely cancel, can be much further off; none of those tests was on a magnet."}, "notes": ["Perturbation theory here doesn't take r²SCAN with spin, so the electronic permittivity, on which k² and g rest in part, is HSE06's. In our tests HSE06's electronic permittivity was 5% below the measured one in MnO, and 7 to 25% below PBEsol+U's in four oxides.", "The coefficients are the independent ones of one domain, in Voigt's notation, with x along a and y in the plane of a and b. e is for a held strain, and d for a free crystal. Both change sign in the inverted crystal.", "The remaining notes are on the crystal's structure and ground state.", "In our tests on oxides, the gap in r²SCAN with a U missed measured ones by 0.5 eV on average, and was about as often too wide as too narrow.", "r²SCAN+U can choose the wrong magnetic order, or give one to a crystal that really has none."], "structure": {"cell": {"a": 10.046, "b": 9.096, "c": 5.819, "beta": 110.56}, "sites": [["Mn", "2a", 0, -0.0004, 0], ["Fe", "2b", 0, 0.8239, 0.5], ["V", "4c", 0.2008, 0.5004, 0.4911], ["V", "4c", 0.2025, 0.3221, 0.9941], ["O", "4c", 0.1189, 0.8346, 0.8891], ["O", "4c", 0.1198, 0.9904, 0.399], ["O", "4c", 0.1374, 0.4165, 0.1986], ["O", "4c", 0.1404, 0.4039, 0.6992], ["O", "4c", 0.1437, 0.6714, 0.4689], ["O", "4c", 0.1508, 0.1493, 0.9745]], "relaxed_in": "r²SCAN+U (U = 1.7 eV on Mn, 2.5 eV on Fe and 1 eV on V)", "starting_structure": "a calculated one from the Materials Project"}, "values": {"largest_longitudinal_e_C_per_m2": 0.11, "largest_longitudinal_d_pC_per_N": 2.2, "largest_shear_d_pC_per_N": 8.5, "size_of_hydrostatic_d_pC_per_N": 0.9, "largest_longitudinal_g_mV_m_per_N": 26.1, "largest_thickness_coupling_k2_percent": 0.2, "largest_shear_thickness_coupling_k2_percent": 0.4, "largest_clamped_film_e31f_C_per_m2": 0.17, "largest_harvesting_figure_GPa": 0.38, "e_C_per_m2": {"e14": -0.03, "e16": 0.05, "e21": -0.04, "e22": -0.09, "e23": -0.02, "e25": 0.02, "e34": -0.07, "e36": 0.12}, "d_pC_per_N": {"d14": -1.6, "d16": 2.7, "d21": 0.0, "d22": -1.1, "d23": 0.2, "d25": 0.5, "d34": -4.0, "d36": 6.9}, "elastic_constants_GPa": {"C11": 103, "C12": 44.7, "C13": 39.7, "C22": 81.9, "C23": 34.3, "C33": 110, "C44": 22.0, "C55": 29.4, "C66": 18.3, "C15": -2.9, "C25": -6.2, "C35": -1.3, "C46": 2.1}}, "ground_state": {"method": "r²SCAN+U", "program": "dft", "energy_above_hull_meV_per_atom": 8, "magnetic_order": "ferromagnetic"}, "notes_on_the_results": {"notes": ["The longitudinal e is largest in size along (x, y, z) = (−0.26, 0.75, 0.60), at −0.11 C/m². Of that, +0.01 comes from the electrons with the atoms held, and −0.12 from the atoms' shifts, to which the vibration at 931 cm⁻¹ (86% O and 14% V, by kinetic energy) gives −0.08.", "A plate's most nearly longitudinal thickness vibration has a coupling k² of up to 0.2%, with the plate's normal along (x, y, z) = (−0.21, 0.85, 0.49). Along it, the static permittivity with the cell held is 8.6, and the stiffness against stretching is 83 GPa. A shear thickness vibration's k² is up to 0.4%, with the normal along c, which is (x, y, z) = (−0.35, 0.00, 0.94). Its motion is along (x, y, z) = (0.00, 1.00, 0.00), with an e of 0.09 C/m² in size and a stiffness at zero field of 20.2 GPa. The static permittivity along that normal is 10.8.", "In a film that its substrate holds in the plane, the transverse coefficient e₃₁,f, which is the charge on its faces for a stretch in the plane, is up to 0.17 C/m² in size, with the film's normal along (x, y, z) = (0.67, 0.39, 0.63). With that normal, e₃₁,f is −0.17 C/m² for a stretch along (x, y, z) = (−0.66, 0.70, 0.27), against +0.08 for one across that. Of the −0.17, +0.02 comes from the electrons with the atoms held, and −0.19 from the atoms' shifts, to which the vibration at 205 cm⁻¹ (68% O and 24% V, by kinetic energy) gives −0.18. The harvesting figure e₃₁,f²/ε is up to 0.38 GPa, with the normal along (x, y, z) = (0.70, 0.41, 0.58), where the film's relative permittivity is 8.4.", "In size, the largest longitudinal d is 2.2 pC/N, along (x, y, z) = (−0.27, 0.66, 0.70). The largest voltage coefficient g of a plate with electrodes on its faces, which is d over the free crystal's permittivity, both along its normal, is 26.1 mV m/N, along (x, y, z) = (−0.26, 0.72, 0.64). The largest shear coefficient of any cut is 8.5 pC/N in size, with the field along (x, y, z) = (0.43, 0.00, 0.90), and the shear in the plane normal to the field. The hydrostatic coefficient, which is the polarisation that an equal pressure on all sides gives, is 0.9 pC/N in size. For a field along the polar axis, in whichever sense gives the larger result, the least of the three principal strain coefficients is −0.4 pC/N. That is no further from zero than its error of 0.8 pC/N, so its sign isn't settled.", "For comparison, the crystal was relaxed again and calculated wholly in PBEsol, with a U of 3.5 eV on Fe, 3.9 eV on Mn and 2.4 eV on V. Its volume there is 0.5% larger. Its gap on the k-mesh is then 1.45 eV. That gives a largest longitudinal e of 0.13 C/m² and d of 2.1 pC/N. That relaxation, and any run in PBEsol with phonons or Berry phases, count in this record's times, but not in its values."]}, "run_times": {"this_property": ["r²SCAN+U finite-difference Γ-point phonons with their ground state (18 atoms, 96 k-points, spin-polarised): 21 min on 16 vCPUs (Intel Xeon).", "r²SCAN+U single point with Berry-phase polarisation, 64 runs (18 atoms, spin-polarised): from 19 s (150 k-points) to 3.3 min (252 k-points) on 16 vCPUs, summing to 2.0 h.", "HSE06 single point (18 atoms, 36 k-points, spin-polarised): 10 min on 16 vCPUs (Intel Xeon).", "HSE06 DFPT permittivity and Born charges with their ground state (18 atoms, 36 k-points, further k-points of its own for the field's response, spin-polarised): 8.1 min on 32 vCPUs (Intel Xeon).", "PBEsol+U single point, 4 runs (18 atoms, spin-polarised): from 12 s (24 k-points, light settings) to 21 s (36 k-points) on 4 vCPUs (Intel Xeon), summing to 68 s.", "PBEsol+U single point (18 atoms, 168 k-points, spin-polarised): 32 s on 16 vCPUs (Intel Xeon).", "PBEsol+U search for the lowest filling of the orbitals, 2 runs (18 atoms, 12 k-points, spin-polarised, light settings): 13 s to 2.5 min each on 4 vCPUs (Intel Xeon).", "PBEsol+U relaxation (18 atoms, 36 k-points, spin-polarised, 5 steps): 21 s on 16 vCPUs (Intel Xeon).", "PBEsol+U single point with band energies, 3 runs (18 atoms, 168 k-points, spin-polarised): from 13 s (bands at 17 k-points) to 62 s (bands at 91 k-points) on 16 vCPUs, summing to 97 s.", "PBEsol+U DFPT Γ-point phonons, permittivity and Born charges with their ground state (18 atoms, 60 k-points, 120-point k-mesh for the field's response in a reduced basis, spin-polarised): 78 min on 16 vCPUs (Intel Xeon).", "PBEsol+U single point with Berry-phase polarisation, 9 runs (18 atoms, 150 k-points, spin-polarised): 16 s to 1.7 min each on 16 vCPUs, summing to 6.8 min.", "Together these used 68 vCPU-hours."]}}